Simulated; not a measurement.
{"formula": "CuMg30NiO32", "space_group": "P4/mmm", "property": "orbital make-up of the electronic states", "method": {"name": "r²SCAN+U (U = 3 eV on Cu and 2.4 eV on Ni), with Löwdin's projections of the states", "program": "our DFT code", "known_error": "In our tests on eleven compounds of Cr to Ni, VASP's U, which acts on other orbitals than our DFT code's, gave the d states 1 to 9 points more of the valence edge, in one made the lowest empty state another band's, and moved the d states' centre up by up to 0.4 eV and the anion's p down by up to 0.6 in the five where those were compared, while another choice of orbitals often changes a share by 10 to 60% of itself."}, "notes": ["Our DFT code projects the states on free atoms' orbitals, made orthogonal by Löwdin's method, and our own script averages over energy, so counts and shares are approximate.", "A shell's centre is the mean energy of the middle 80% of its filled states, over all its element's atoms, and its marks are the means around their 10% and 90% points. Its count includes its share of the bonds, so a formally empty shell has one too.", "What a shell has below the lowest energy that is counted, as in the 2s bands of N, O and F, is left out, so its count can be short.", "Energies are from the valence-band top, and states are counted down to −12 eV. A shell may have gaps between its marks, so its centre is a mean and needn't be a level. Weight in a distant band can pull a mark far out, and the centre too.", "The U lowers the filled states of the shell that it acts on and raises the empty ones, so these figures depend on its size.", "The shares of the highest filled and the lowest empty state are means over any states that are degenerate with them. Those within 0.3 eV can differ, since a flatter band nearby can outweigh that state.", "The rest of the states lies in shells that aren't named, such as most elements' outer s, or in no orbital, as between the atoms. Most metals' empty p shells aren't projected on, so their neighbours' counts and shares take in part of that weight.", "The remaining notes are on the crystal's structure and ground state.", "In our tests on ten oxides and oxychlorides of divalent Cu, the gap in r²SCAN with a U missed measured ones by 0.4 eV on average, and was from 1.0 too narrow to 0.4 too wide.", "r²SCAN+U can choose the wrong magnetic order, or give one to a crystal that really has none.", "Where Cu is beyond divalent, the gap and the moments can be false: r²SCAN with a U gave both to LaCuO₃, whose films are paramagnetic metals (Wang et al., arXiv:2504.07369, 2025)."], "caution": "The crystal's structure or ground state is in some doubt; see the notes after the results.", "values": {"filled_shells": {"Cu 3d": {"electrons_per_atom": 9.2, "centre_eV": -3.81, "lower_mark_eV": -5.7, "upper_mark_eV": -1.3}, "Ni 3d": {"electrons_per_atom": 8.2, "centre_eV": -2.87, "lower_mark_eV": -5.3, "upper_mark_eV": -1.0}, "O 2p": {"electrons_per_atom": 5.5, "centre_eV": -2.73, "lower_mark_eV": -4.8, "upper_mark_eV": -1.4}}, "shares_within_0.3_eV_of_the_valence_band_top_percent": {"O 2p": 64, "Cu 3d": 31, "Ni 3d": 2, "the rest": 3}, "shares_within_0.3_eV_of_the_conduction_band_bottom_percent": {"Cu 3d": 68, "O 2p": 27, "the rest": 4}, "shares_of_the_highest_filled_state_percent": {"O 2p": 67, "Cu 3d": 25, "Ni 3d": 5, "the rest": 2}, "shares_of_the_lowest_empty_state_percent": {"Cu 3d": 69, "O 2p": 26, "the rest": 5}, "other_spins_edge_below_the_valence_band_top_eV": 0.44, "other_spins_edge_above_the_conduction_band_bottom_eV": 2.26, "top_and_bottom_have_opposite_spins": false}, "structure": {"cell": {"a": 8.425, "c": 8.376}, "sites": [["Cu", "1a", 0, 0, 0], ["Mg", "1b", 0, 0, 0.5], ["Mg", "1d", 0.5, 0.5, 0.5], ["Mg", "2e", 0, 0.5, 0.5], ["Mg", "2f", 0, 0.5, 0], ["Mg", "4j", 0.2501, 0.2501, 0], ["Mg", "4k", 0.2499, 0.2499, 0.5], ["Mg", "8s", 0.2509, 0, 0.2481], ["Mg", "8t", 0.2506, 0.5, 0.2493], ["Ni", "1c", 0.5, 0.5, 0], ["O", "2g", 0, 0, 0.2428], ["O", "2h", 0.5, 0.5, 0.2517], ["O", "4i", 0, 0.5, 0.2511], ["O", "4l", 0.257, 0, 0], ["O", "4m", 0.2479, 0, 0.5], ["O", "4n", 0.2495, 0.5, 0], ["O", "4o", 0.2499, 0.5, 0.5], ["O", "8r", 0.2498, 0.2498, 0.2498]], "relaxed_in": "r²SCAN+U (U = 3 eV on Cu and 2.4 eV on Ni)", "starting_structure": "a calculated one from the Materials Project"}, "ground_state": {"method": "r²SCAN+U", "program": "our DFT code", "energy_above_hull_meV_per_atom": 7, "magnetic_order": "ferrimagnetic", "kind_of_order_is_decided_in_this_method": false}, "notes_on_the_results": {"notes": ["The remaining notes are on the crystal's structure and ground state.", "The magnetic order is undecided, since the lowest states are too close to rank with confidence.", "The electrons with a U may settle in several states, and this is the lowest that a search found in this cell."]}, "run_times": {"this_property": ["Our DFT code, r²SCAN+U single point with density of states (64 atoms, 3×3×3 k-mesh, 7×7×7 k-mesh for the density of states, spin-polarised): 3.4 min on 16 vCPUs (Intel Xeon)."]}}